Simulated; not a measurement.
{"fragment": "SiH3F", "formula": "SiH3F", "face": "Ru(0001)", "about": "Part of a network of reactions for the thermal atomic layer deposition of Ru on itself. The slab was cut from the crystal at rev-vdW-DF2's lattice (a = 2.711, c = 4.276 Å), and is 6.4 Å thick, with its lowest 50% of atoms held. In rev-vdW-DF2's tests of this slab with Cl, CO and an adatom, a finer k-mesh than the energies' moved an energy of adsorption by up to 0.01 eV (0.5%), a wider cell (where the site was the same) by 0.01 eV (0.6%), and more held layers by 0.07 eV (3.3%), where the percentages are of those energies' mean size.", "method": "Plane-wave PAW DFT. rev-vdW-DF2 made the structures and vibrations, from starts that learned potentials proposed, and r²SCAN+rVV10, optB88-vdW and RPBE are single points on those structures. optB88-vdW is close kin to rev-vdW-DF2, so their agreement shows little, and RPBE has no dispersion, so it binds large fragments too weakly. A star marks what is adsorbed. Each fragment is alone in its cell on a clean face, where a film that grows is crowded and rough. Energies are electronic, with no zero-point energy unless they say so. The slab is Ru64, with its lowest 32 atoms held, in a cell of 1.02 nm² by 22.5 Å, with a dipole correction. Its k-mesh is 2×2 shifted for structures and 3×3 shifted for energies, which are extrapolated from a Gaussian smearing of 0.2 eV. Each energy had a search for lower electronic states. rev-vdW-DF2's also tested for a magnet, and the other methods have spin only where it found one. Free molecules and solids were relaxed in rev-vdW-DF2 too, in cells and meshes of their own, and each method has one cutoff for them and the slab. Atoms count as bonded within 1.22 times the sum of their covalent radii plus 0.1 Å, and hollows of different stacking aren't told apart. Wavenumbers are with the slab held still, so by the reduced mass the stretch of a bond to one of its atoms is too low, by up to about half where that atom is much the lighter.", "search": "The learned potential PET-MAD relaxed 40 starts, which were made by bringing the free molecule down onto the face, and as that could put its centre on the slab, 24 more that were docked. It then tried 16 changes to the lowest. Another learned potential relaxed 96 more starts. DFT relaxed 2 of the proposed structures.", "known_errors": ["Against 9 binding energies of H, O and small molecules on Ru, Rh and Ir, derived from measurements, the mean absolute error was 0.33 eV (29% of the mean size) in rev-vdW-DF2, 0.49 (43%) in r²SCAN+rVV10, 0.33 (29%) in optB88-vdW and 0.29 (25%) in RPBE. In rev-vdW-DF2, all of them were too strong. RPBE's error is mostly that of NH₃ and two alkanes, which it binds too weakly or not at all. In rev-vdW-DF2, 7 differences between them of over 0.2 eV (0.61 on average) were 25% off, and 100% had the right sign. So rev-vdW-DF2 missed our pass mark (0.2 eV and 25%, with differences under 50% off and 85% right in sign). Trends between faces are barely tested. No measured case had a halogen, a precursor or a large ligand, or was on Mo or a compound.", "A random 75 early fragments were searched again, about three times as hard and from another seed. In rev-vdW-DF2 that found a state over 0.1 eV lower (3% of a mean formation energy) in 6 of them, by at most 0.8 eV. The larger ones among them had had about 50 to 65 starts on PET-MAD, where later ones have 112."], "first_starts_that_became_something_else_on_PET-MAD": {"SiH2F* + H*": 25, "SiF* + 3 H*": 10, "SiHF* + 2 H*": 1}, "outcome": "No minimum was found in which it stays whole. In rev-vdW-DF2 the lowest of its starts relaxed to SiHF* + 2 H*.", "doubts": ["Some of these results are doubtful; see the notes after them."], "notes_on_the_results": {"doubts": ["It has a pose in rev-vdW-DF2 that counts as broken, though its Si–H distance is only 1.93 Å, so whether it stays whole depends on where a bond is taken to end."]}, "run_times": ["a search for a fragment's poses with the learned potential PET-MAD (69 atoms): 297 s on 16 vCPUs (Intel Xeon).", "relaxations with a learned potential, and not DFT (69 atoms): 17 s on one shared H100.", "rev-vdW-DF2 relaxation of a slab, 3 runs (64 to 69 atoms): 29 to 66 s each on 16 vCPUs (AMD EPYC, Intel Xeon).", "rev-vdW-DF2 single point on a slab, with a search for lower electronic states, 2 runs (64 atoms): 16 to 310 s each on 16 vCPUs (AMD EPYC).", "r²SCAN+rVV10 single point on a slab, with a search for lower electronic states (64 atoms): 130 s on 16 vCPUs (AMD EPYC).", "optB88-vdW single point on a slab, with a search for lower electronic states (64 atoms): 32 s on 16 vCPUs (AMD EPYC).", "RPBE single point on a slab, with a search for lower electronic states (64 atoms): 24 s on 16 vCPUs (AMD EPYC)."]}